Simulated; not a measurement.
{"formula": "C14H28N2O8", "space_group": "P-1", "property": "refractive index and optical absorption", "method": {"name": "r²SCAN+rVV10 by independent particles, moved to HSE06's gap, without excitons, local fields, phonons or spin–orbit coupling", "program": "dft", "known_error": "In our tests on three crystals of molecules or rare-gas atoms the refractive index was 6 to 9% too high, partly because their relaxed cells are denser than the measured ones."}, "notes": ["Local fields, which are strong in a molecule or a molecular ion, would lower the index most along its bonds, and can halve the birefringence, though they hardly changed a carbonate's.", "The onsets rest on HSE06's gap, which is too narrow in such crystals, and leave out excitons, which lower a real edge and so take back much of that error, or reverse it. In our two tests, that gap lay 0.3 and 0.4 eV above the measured edge of absorption.", "Coordinates of k are in the reciprocal axes of the conventional cell.", "The remaining notes are on the crystal's structure and ground state.", "In a crystal of molecules, the gap in r²SCAN+rVV10 was typically 35 to 45% narrower than by G₀W₀ in our tests."], "structure": {"cell": {"a": 5.477, "b": 8.387, "c": 8.803, "alpha": 97.1, "beta": 92.7, "gamma": 95.62}, "sites": [["C", "2i", 0.061, 0.4508, 0.0549], ["C", "2i", 0.0816, 0.8194, 0.0842], ["C", "2i", 0.2833, 0.3816, 0.6273], ["C", "2i", 0.3096, 0.2261, 0.0668], ["C", "2i", 0.2978, 0.9122, 0.6498], ["C", "2i", 0.3789, 0.447, 0.4859], ["C", "2i", 0.379, 0.9468, 0.4946], ["H", "2i", 0.0621, 0.5833, 0.8578], ["H", "2i", 0.0141, 0.9219, 0.1511], ["H", "2i", 0.029, 0.7603, 0.5392], ["H", "2i", 0.1704, 0.8562, -0.0161], ["H", "2i", 0.2297, 0.3334, 0.8745], ["H", "2i", 0.2087, 0.7664, 0.1569], ["H", "2i", 0.2284, 0.516, 0.1128], ["H", "2i", 0.2171, 0.1911, 0.166], ["H", "2i", 0.2327, 1.0039, 0.4397], ["H", "2i", 0.236, 0.5125, 0.4382], ["H", "2i", 0.368, 0.1216, -0.0016], ["H", "2i", 0.3881, 0.833, 0.4208], ["H", "2i", 0.3944, 0.3441, 0.3987], ["H", "2i", 0.4651, 0.3157, 0.1041], ["O", "2i", 0.0796, 0.2931, 0.6124], ["O", "2i", 0.1043, 0.8049, 0.6504], ["O", "2i", 0.4048, 0.4164, 0.7539], ["O", "2i", 0.4019, 0.9787, 0.7699], ["N", "2i", 0.1332, 0.2996, 0.9699]], "relaxed_in": "r²SCAN+rVV10", "starting_structure": "a measured one from the Crystallography Open Database"}, "values": {"refractive_index_at_long_wavelengths": 1.58, "electronic_permittivity": 2.51, "refractive_index_at_589_nm": 1.6, "refractive_index_at_589_nm_by_polarisation": {"at 35° from b": 1.52, "at 37° from c": 1.59, "at 53° from a": 1.68}, "birefringence_at_long_wavelengths": 0.149, "birefringence_at_589_nm": 0.156, "abbe_number": 70, "onset_of_direct_absorption_at_1_per_μm_eV": 7.26, "onset_above_band_gap_eV": 0.72, "onset_of_direct_absorption_at_10_per_μm_eV": 7.58, "direct_absorption_at_589_nm_per_μm": 0, "efficiency_of_an_ideal_solar_cell_0.5_μm_thick_by_direct_absorption_percent": 0.0}, "ground_state": {"method": "r²SCAN+rVV10", "program": "dft", "energy_above_hull_meV_per_atom": 112, "magnetic_order": "none"}, "notes_on_the_results": {"notes": ["Every transition is moved up by 1.37 eV, which makes the least direct gap 6.59 eV, as in HSE06. The band gap in HSE06 is 6.54 eV, and without phonons nothing is absorbed between the two.", "The transition across r²SCAN+rVV10's least direct gap, at the zone-boundary point k = (0, 0.5, 0), is weak: its Kane energy 2|p|²/m is 0.01 eV, as a mean over polarisations. The first transition at that point whose mean Kane energy is 1 eV or more lies 1.16 eV higher.", "Direct absorption that is under 1 per μm, but can still matter in a thick piece, begins at the least direct gap of 6.59 eV.", "Some polarisation reaches 1 per μm at 7.00 eV, and at 7.53 eV all of them do, a spread of 0.53 eV. The first polarisation lies at 38° from b and the last at 34° from c, 37° apart. In between, the strongest absorption falls back to 1.0 per μm, at 7.10 eV.", "Up to 14 eV, the mean ε₂, smoothed by 0.1 eV, has peaks of 2.0 at 8.2 eV, 1.3 at 9.7 eV and 1.6 at 10.6 eV.", "The remaining notes are on the crystal's structure and ground state.", "Its volume ends 7% smaller than in the measured structure from which it began. The calculation leaves out thermal and zero-point expansion."]}, "run_times": {"this_property": ["HSE06 single point with band energies (52 atoms, 18 k-points, bands at 7 k-points): 21 s on 16 vCPUs (AMD EPYC).", "r²SCAN+rVV10 single point with independent-particle optics (52 atoms, 45 k-points, 180 bands, k·p interpolation between the k-points): 29 s on 16 vCPUs (AMD EPYC).", "r²SCAN+rVV10 single point with independent-particle optics (52 atoms, 45 k-points, 1 k-point for the optics, 78 empty bands): 17 s on 16 vCPUs (AMD EPYC).", "Together these used 18 vCPU-minutes."]}}